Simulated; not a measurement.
{"fragment": "CH2NH", "formula": "CH3N", "face": "Ni(111)", "about": "Part of a network of reactions for the thermal atomic layer deposition of Ni on itself. The slab was cut from the crystal at rev-vdW-DF2's lattice (a = 3.497 Å), and is 6.1 Å thick, with its lowest 50% of atoms held. It's a magnet in rev-vdW-DF2, with up to 0.7 μB on an atom, and the learned potentials that proposed its structures take no spin. In rev-vdW-DF2's tests of this slab with Cl, CO and an adatom, a finer k-mesh than the energies' moved an energy of adsorption by up to 0.01 eV (0.8%), a wider cell (where the site was the same) by 0.007 eV (0.4%), and more held layers by 0.01 eV (0.6%), where the percentages are of those energies' mean size. r²SCAN+rVV10 makes the clean slab a stronger magnet than rev-vdW-DF2 does (0.81 μB an atom against 0.65), and can stand apart on it: counted from CH₄ and H₂, it puts a C atom 0.48 eV higher, against at most 0.13 on the pure metals without spin.", "method": "Plane-wave PAW DFT. rev-vdW-DF2 made the structures and vibrations, from starts that learned potentials proposed, and r²SCAN+rVV10, optB88-vdW and RPBE are single points on those structures. optB88-vdW is close kin to rev-vdW-DF2, so their agreement shows little, and RPBE has no dispersion, so it binds large fragments too weakly. A star marks what is adsorbed. Each fragment is alone in its cell on a clean face, where a film that grows is crowded and rough. Energies are electronic, with no zero-point energy unless they say so. The slab is Ni64, with its lowest 32 atoms held, in a cell of 0.85 nm² by 22.5 Å, with a dipole correction. Its k-mesh is 2×2 shifted for structures and 3×3 shifted for energies, which are extrapolated from a Gaussian smearing of 0.2 eV. Each energy had a search for lower electronic states. rev-vdW-DF2's also tested for a magnet, and the other methods have spin only where it found one. Free molecules and solids were relaxed in rev-vdW-DF2 too, in cells and meshes of their own, and each method has one cutoff for them and the slab. Atoms count as bonded within 1.22 times the sum of their covalent radii plus 0.1 Å, and hollows of different stacking aren't told apart. Wavenumbers are with the slab held still, so by the reduced mass the stretch of a bond to one of its atoms is too low, by up to about half where that atom is much the lighter.", "search": "The learned potential PET-MAD relaxed 40 starts, which were made by docking it at random sites. It then tried 16 changes to the lowest. Another learned potential relaxed 96 more starts. DFT relaxed 4 of the proposed structures.", "known_errors": ["Against 9 binding energies of H, O and small molecules on Ru, Rh and Ir, derived from measurements, the mean absolute error was 0.33 eV (29% of the mean size) in rev-vdW-DF2, 0.49 (43%) in r²SCAN+rVV10, 0.33 (29%) in optB88-vdW and 0.29 (25%) in RPBE. In rev-vdW-DF2, all of them were too strong. RPBE's error is mostly that of NH₃ and two alkanes, which it binds too weakly or not at all. In rev-vdW-DF2, 7 differences between them of over 0.2 eV (0.61 on average) were 25% off, and 100% had the right sign. So rev-vdW-DF2 missed our pass mark (0.2 eV and 25%, with differences under 50% off and 85% right in sign). Trends between faces are barely tested. No measured case had a halogen, a precursor or a large ligand, or was on Mo or a compound.", "A random 75 early fragments were searched again, about three times as hard and from another seed. In rev-vdW-DF2 that found a state over 0.1 eV lower (3% of a mean formation energy) in 6 of them, by at most 0.8 eV. The larger ones among them had had about 50 to 65 starts on PET-MAD, where later ones have 112."], "adsorption_energy_eV": {"reaction": "CH2NH(g) → CH2NH*", "rev-vdW-DF2": -1.35, "r²SCAN+rVV10": -1.62, "optB88-vdW": -1.24, "RPBE": -0.4, "range": "1.22 eV, 106% of their mean size (0.38 eV without RPBE)", "signs": "agree"}, "formation_energy_eV": {"reaction": "CH4(g) + NH3(g) → CH2NH* + 2 H2(g)", "rev-vdW-DF2": 1.06, "r²SCAN+rVV10": 1.07, "optB88-vdW": 1.11, "RPBE": 2.05, "range": "0.99 eV, 75% of their mean size (0.05 eV without RPBE)", "signs": "agree"}, "desorption": {"about": "Whole, by detailed balance with an ideal gas, assuming that every collision sticks with no barrier, on 15 sites a nm². It may react sooner. The adsorbate's atoms vibrate harmonically on a rigid slab, with imaginary modes and those under 50 cm⁻¹ raised to that, which understates the entropy of what is loosely bound.", "°C": [200, 300, 400], "rev-vdW-DF2_zero_point_change_on_adsorbing_eV": 0.03, "free_energy_of_adsorption_at_10_Pa_eV": {"rev-vdW-DF2": [-0.05, 0.21, 0.48], "r²SCAN+rVV10": [-0.33, -0.06, 0.21], "optB88-vdW": [0.06, 0.32, 0.59]}, "log10_rate_constant_per_s": {"rev-vdW-DF2": [3.6, 6.0, 7.7], "r²SCAN+rVV10": [0.7, 3.6, 5.6], "optB88-vdW": [4.8, 7.0, 8.5], "range": [4.1, 3.4, 2.9]}, "unbound_at_this_structure_or_too_weakly_bound_for_a_rate_in": ["RPBE"]}, "in_rev-vdW-DF2": {"bonded": "C to 2 Ni; H to 1 Ni; N to 2 Ni", "bonds_to_the_slab_Å": {"C1–Ni(s)": [2.06, 2.1], "H2–Ni(s)": [1.78], "N4–Ni(s)": [1.91, 1.98]}, "own_bonds_Å": {"C1–H2": 1.15, "C1–H3": 1.1, "C1–N4": 1.39, "N4–H5": 1.02}, "bader_charge_e": -0.39, "bader_charges_e": {"C1": 0.17, "H2": 0.03, "H3": 0.06, "N4": -1.04, "H5": 0.39}, "work_function_eV": {"clean": 5.33, "with_it": 4.55}, "d_band_centre_of_the_bonded_atoms_when_clean_eV": -1.46, "moment_of_the_cell_μB": {"clean": 41.45, "with_it": 40.7}, "largest_move_of_a_slab_atom_Å": 0.12, "wavenumbers_cm-1": "161 222 272 345 435 628 721 967 1028 1131 1230 1406 2440 3002 3361", "poses_and_their_eV_above_it_on_the_structures_mesh": [["C to 2 Ni; H to 1 Ni; N to 2 Ni", 0.0], ["C to 2 Ni; H to 1 Ni; N to 2 Ni", 0.02], ["C to 1 Ni; N to 2 Ni", 0.02], ["C to 2 Ni; H to 1 Ni; N to 2 Ni", 0.05]], "structure_Å": "C1 0.00 0.00 1.73; H2 -1.14 0.12 1.80; H3 0.35 -0.72 2.47; N4 0.69 1.20 1.59; H5 1.45 1.38 2.25; Ni(s) 1.28 0.02 0.12; Ni(s) -1.23 -0.03 0.03; Ni(s) 0.06 2.23 0.10"}, "run_times": ["a search for a fragment's poses with the learned potential PET-MAD (69 atoms): 206 s on 16 vCPUs (Intel Xeon).", "relaxations with a learned potential, and not DFT (69 atoms): 11 s on one shared H100.", "rev-vdW-DF2 relaxation of a slab, 5 runs (64 to 69 atoms): 78 to 258 s each on 16 vCPUs (AMD EPYC, Intel Xeon).", "rev-vdW-DF2 single point on a slab, with a search for lower electronic states, 4 runs (64 to 69 atoms): 145 to 207 s each on 16 vCPUs (AMD EPYC, Intel Xeon).", "r²SCAN+rVV10 single point on a slab, with a search for lower electronic states, 2 runs (64 to 69 atoms): 550 to 1,262 s each on 16 vCPUs (Intel Xeon).", "optB88-vdW single point on a slab, with a search for lower electronic states, 2 runs (64 to 69 atoms): 158 to 303 s each on 16 vCPUs (AMD EPYC, Intel Xeon).", "RPBE single point on a slab, with a search for lower electronic states, 2 runs (64 to 69 atoms): 194 to 316 s each on 16 vCPUs (AMD EPYC, Intel Xeon).", "rev-vdW-DF2 force constants of an adsorbate by finite differences in the DFT code (69 atoms): 583 s on 16 vCPUs (AMD EPYC)."]}